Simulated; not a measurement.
{"material": "amorphous SiO₂/largely crystalline HfO₂ with an oxide layer of Ce", "family": "dipole layers between amorphous silica and largely crystalline hafnia", "design": {"dopant": "Ce", "codopant": null, "share": 50}, "added_cations_1e14_per_cm2": {"Ce": 7.26}, "method": "Learned potentials made this structure. NEP89 quenched the two films, and PET-MAD relaxed them, and then, with every mass set to 25 u, melted the middle of the stack at 5000 K, held it at 3200 K for 4.5 ps, cooled it to 1400 K in 9 ps and then to 100 K, and relaxed it. r²SCAN at 500 eV (PAW, Γ point, dipole correction) then relaxed it for up to 12 steps, towards 0.12 eV/Å. Atoms tagged 0 stayed where the potentials put them, and those tagged 2 moved as one body. The undoped stacks' and crystalline oxides' values were calculated beforehand in the DFT code, with the same PAW files. A threshold shift is the vacuum step of a blank, which is the same stack with a layer of HfO₂, less this stack's.", "check_against_measurements": "This method missed its check: for six elements, differences between mean shifts were 0.32 V off, where 0.25 was allowed and predicting no change gives 0.44. That supports a large change's direction, and not its size. The other quantities are unchecked. No measured shift was compared for Ce.", "limits": "There is no silicon channel, gate metal or fixed charge, and the layer was put at the interface by hand. The potentials have no explicit long-range electrostatics. PET-MAD's energies favour large dipoles more than r²SCAN's do, so it probably exaggerates differences between layers. The slab's free faces can set its gap. The melt's height is fixed by an assumed volume for each oxide, which the added thickness mostly repeats.", "note": "This is one small glass. Its step scatters from glass to glass by 0.6 to 1.2 V, depending on the layer, so only the mean of many is a prediction. A state's shares are as the DFT code divides it among the atoms, and another division would give other shares.", "zero_of_the_shifts": "The blank only adds HfO₂ to HfO₂, which should shift nothing, yet its vacuum step lies 0.26 ± 0.05 V from that of the stack with no layer, for an unknown cause. So the zero of these shifts is unsure by about that much, and those from the blank were mostly more negative than the measured ones.", "threshold_shift_of_all_cells_V": {"mean": -0.481, "standard_error": 0.057, "cells": 124, "mean_from_the_stack_with_no_layer": -0.22}, "r2SCAN": {"vacuum_step_hafnia_less_silica_eV": -1.595, "slab_gap_eV": 1.635, "highest_filled_state_shares": {"O": 0.92, "Si": 0.0, "Hf": 0.05, "Ce": 0.03}, "lowest_empty_state_shares": {"O": 0.05, "Si": 0.0, "Hf": 0.0, "Ce": 0.95}, "threshold_shift_V": 0.45, "largest_force_left_eV_per_angstrom": 0.528, "dopants": {"Ce": {"effective_coordination_number": 5.74, "oxygen_bond_angstrom": 2.249, "share_of_its_oxygens_on_Si": 0.35, "share_of_its_oxygens_on_Hf": 0.65}}, "Si_O_Si_bridges": 41, "oxygens_on_one_Si": 14, "O_O_bonds": 0}, "structure_from_the_learned_potentials": {"cell_angstrom": [10.5, 10.5, 30.0], "elements": "O O O O O O O O O Si O O Si Si O Si Si Si O O O O O O O Si O O O O O Si O O O O O O O O O O Si Si Si O Si O O O Si O O O Si Si O O Si Si Si O Si O Si Si O O Si O Si Si O Hf O O Hf Hf Hf O O Hf Hf O O O O Hf O O O O Hf Hf Hf Hf Hf O O O O Hf Hf O O O Hf O Hf O O O Hf Hf O O Hf O O Hf O Hf O O O Hf Hf O O O O O O Hf O O O O O O O O O O Ce O O Ce O Ce O O O Ce O O O Ce O Ce O O Ce Ce O O O O", "tags": "011011101101010001010010001001110010000111001101111111010001000001001111211122121221111211221111112221122222122211212222221212211111221222121111111111111111111111111111", "positions_angstrom": [[2.528, 2.356, 8.013], [2.305, 7.657, 11.161], [9.356, 10.351, 11.008], [9.384, 2.866, 5.74], [3.183, 3.035, 12.175], [8.024, 1.184, 12.769], [9.236, 3.303, 15.306], [5.701, 1.542, 8.398], [4.683, 1.617, 10.732], [2.382, 8.532, 9.802], [9.777, 0.232, 6.009], [0.155, 6.347, 12.177], [1.121, 2.605, 8.787], [8.928, 10.365, 12.578], [4.651, 5.591, 5.47], [5.046, 5.304, 8.624], [5.757, 1.38, 6.785], [10.072, 9.413, 9.929], [10.267, 6.33, 7.825], [8.102, 9.092, 13.123], [6.161, 8.542, 8.127], [0.676, 4.146, 8.63], [3.863, 0.633, 13.137], [8.3, 8.687, 6.458], [2.06, 7.514, 8.611], [2.782, 2.344, 6.394], [4.076, 0.653, 15.766], [6.246, 7.569, 5.684], [6.214, 5.723, 7.592], [9.76, 7.876, 10.318], [1.201, 9.647, 9.886], [9.351, 6.55, 11.145], [2.756, 3.814, 5.706], [6.211, 10.37, 6.311], [7.14, 2.414, 10.56], [10.495, 1.789, 7.945], [9.468, 9.701, 8.464], [2.093, 6.323, 6.301], [4.251, 1.66, 6.172], [3.876, 9.077, 9.52], [1.289, 2.398, 10.391], [6.039, 8.518, 10.875], [6.706, 8.83, 6.63], [8.045, 3.649, 6.326], [4.052, 10.147, 14.467], [5.269, 9.133, 14.146], [3.29, 5.213, 6.289], [4.12, 6.331, 16.183], [10.259, 10.431, 13.472], [4.856, 6.63, 9.529], [4.348, 1.921, 12.301], [5.393, 3.98, 9.496], [3.83, 3.308, 14.674], [7.992, 6.59, 11.958], [1.117, 7.121, 7.339], [7.298, 2.485, 12.175], [1.428, 1.684, 5.745], [7.371, 4.934, 5.498], [9.78, 4.975, 8.592], [1.742, 3.451, 11.568], [6.162, 5.963, 5.987], [6.855, 2.518, 6.35], [9.676, 9.382, 6.893], [8.59, 4.231, 7.766], [10.389, 1.69, 6.313], [5.289, 8.223, 9.488], [3.717, 4.89, 7.819], [0.492, 8.458, 6.648], [5.144, 7.106, 17.207], [9.29, 5.32, 10.082], [5.714, 2.404, 9.756], [1.779, 6.284, 11.794], [3.55, 9.166, 24.53], [3.601, 4.465, 19.031], [6.651, 4.08, 16.706], [8.559, 5.956, 14.892], [1.801, 2.765, 24.1], [1.802, 8.014, 24.097], [3.753, 5.236, 14.487], [7.053, 6.725, 24.466], [8.905, 3.075, 18.402], [3.55, 5.35, 22.999], [5.301, 8.013, 24.098], [1.714, 8.364, 18.606], [2.704, 9.232, 14.7], [8.61, 5.747, 18.843], [6.941, 5.618, 20.849], [0.054, 0.1, 22.999], [0.035, 8.137, 20.532], [6.949, 8.132, 20.338], [0.049, 3.915, 24.523], [5.3, 9.48, 22.71], [1.644, 1.597, 20.454], [5.515, 1.456, 20.394], [5.356, 7.052, 20.51], [0.028, 9.56, 18.97], [8.808, 1.565, 20.306], [3.692, 3.472, 17.374], [0.052, 6.726, 24.466], [3.552, 1.475, 24.472], [1.802, 4.229, 22.708], [2.935, 2.256, 16.059], [3.522, 9.739, 18.983], [8.803, 9.484, 22.706], [1.803, 1.503, 22.518], [8.804, 6.755, 22.512], [8.801, 2.763, 24.093], [0.052, 9.167, 24.524], [0.804, 9.725, 14.944], [7.048, 3.914, 24.519], [5.298, 1.501, 22.512], [7.052, 1.474, 24.463], [8.666, 7.122, 20.338], [1.804, 7.065, 20.381], [5.301, 6.752, 22.514], [10.45, 5.973, 17.07], [5.299, 2.764, 24.093], [8.8, 4.232, 22.705], [8.807, 1.504, 22.51], [0.05, 5.349, 22.998], [1.804, 6.751, 22.514], [7.051, 0.098, 22.997], [0.049, 0.236, 20.823], [3.551, 3.916, 24.526], [3.646, 8.27, 20.398], [7.05, 5.349, 22.998], [3.551, 0.098, 23.003], [0.173, 5.638, 20.785], [1.258, 1.185, 15.476], [1.876, 5.144, 15.49], [3.565, 5.691, 20.862], [3.513, 0.559, 20.844], [1.804, 9.478, 22.706], [8.802, 8.016, 24.094], [10.415, 2.772, 20.537], [3.551, 6.724, 24.47], [0.051, 1.474, 24.47], [5.299, 4.23, 22.703], [4.264, 8.391, 17.627], [7.052, 9.165, 24.523], [7.23, 2.758, 20.375], [5.014, 3.316, 19.751], [5.166, 6.106, 18.598], [0.397, 7.682, 15.191], [7.002, 4.26, 18.857], [5.602, 5.743, 13.847], [10.379, 9.727, 16.748], [0.127, 4.382, 18.946], [1.81, 0.418, 18.789], [10.482, 4.896, 14.376], [6.643, 7.301, 16.698], [5.78, 2.525, 12.876], [7.989, 3.793, 12.806], [6.453, 7.811, 12.857], [8.997, 8.268, 18.57], [2.195, 3.348, 19.788], [2.575, 6.088, 13.163], [8.845, 7.364, 16.626], [1.966, 4.944, 10.9], [1.855, 7.006, 16.698], [7.134, 0.342, 20.916], [2.034, 5.842, 18.713], [7.088, 4.264, 14.73], [9.912, 1.759, 16.718], [0.937, 2.975, 17.334], [5.074, 0.406, 18.798], [0.721, 3.601, 12.814], [9.204, 0.574, 18.613]]}, "structure_after_r2SCAN": {"cell_angstrom": [10.5, 10.5, 30.0], "elements": "O O O O O O O O O Si O O Si Si O Si Si Si O O O O O O O Si O O O O O Si O O O O O O O O O O Si Si Si O Si O O O Si O O O Si Si O O Si Si Si O Si O Si Si O O Si O Si Si O Hf O O Hf Hf Hf O O Hf Hf O O O O Hf O O O O Hf Hf Hf Hf Hf O O O O Hf Hf O O O Hf O Hf O O O Hf Hf O O Hf O O Hf O Hf O O O Hf Hf O O O O O O Hf O O O O O O O O O O Ce O O Ce O Ce O O O Ce O O O Ce O Ce O O Ce Ce O O O O", "tags": "011011101101010001010010001001110010000111001101111111010001000001001111211122121221111211221111112221122222122211212222221212211111221222121111111111111111111111111111", "positions_angstrom": [[2.528, 2.356, 8.013], [2.476, 7.704, 11.141], [9.427, 10.414, 10.969], [9.384, 2.866, 5.74], [3.249, 3.012, 12.066], [8.02, 1.223, 12.726], [9.664, 3.741, 15.108], [5.701, 1.542, 8.398], [4.802, 1.569, 10.754], [2.439, 8.56, 9.76], [9.777, 0.232, 6.009], [0.38, 6.396, 12.112], [1.121, 2.605, 8.787], [9.108, 10.541, 12.551], [4.651, 5.591, 5.47], [5.046, 5.304, 8.624], [5.757, 1.38, 6.785], [10.122, 9.438, 9.907], [10.267, 6.33, 7.825], [8.466, 9.212, 13.222], [6.161, 8.542, 8.127], [0.676, 4.146, 8.63], [4.067, 0.773, 13.257], [8.3, 8.687, 6.458], [2.06, 7.514, 8.611], [2.782, 2.344, 6.394], [4.429, 0.931, 15.911], [6.246, 7.569, 5.684], [6.214, 5.723, 7.592], [9.824, 7.91, 10.331], [1.25, 9.665, 9.866], [9.496, 6.571, 11.169], [2.756, 3.814, 5.706], [6.211, 10.37, 6.311], [7.218, 2.435, 10.481], [10.495, 1.789, 7.945], [9.468, 9.701, 8.464], [2.093, 6.323, 6.301], [4.251, 1.66, 6.172], [3.926, 9.105, 9.468], [1.28, 2.432, 10.397], [6.112, 8.549, 10.854], [6.706, 8.83, 6.63], [8.045, 3.649, 6.326], [4.433, 10.416, 14.623], [5.659, 9.435, 14.275], [3.29, 5.213, 6.289], [4.638, 6.813, 15.98], [10.478, 10.872, 13.331], [4.879, 6.635, 9.542], [4.467, 2.006, 12.288], [5.394, 3.98, 9.501], [3.821, 3.464, 14.507], [8.209, 6.656, 12.108], [1.117, 7.121, 7.339], [7.37, 2.56, 12.092], [1.428, 1.684, 5.745], [7.371, 4.934, 5.498], [9.78, 4.975, 8.592], [1.832, 3.506, 11.514], [6.162, 5.963, 5.987], [6.855, 2.518, 6.35], [9.676, 9.382, 6.893], [8.59, 4.231, 7.766], [10.389, 1.69, 6.313], [5.32, 8.225, 9.485], [3.717, 4.89, 7.819], [0.492, 8.458, 6.648], [5.728, 7.597, 16.909], [9.338, 5.355, 10.1], [5.76, 2.407, 9.741], [2.004, 6.288, 11.707], [4.2, 9.777, 24.241], [4.224, 5.068, 18.708], [7.113, 4.492, 16.441], [9.185, 6.338, 14.762], [2.451, 3.377, 23.81], [2.452, 8.626, 23.808], [4.096, 5.39, 14.495], [7.703, 7.336, 24.177], [9.478, 3.598, 18.162], [4.2, 5.962, 22.71], [5.952, 8.625, 23.809], [2.339, 9.022, 18.328], [3.102, 9.466, 14.883], [9.249, 6.257, 18.616], [7.576, 6.218, 20.568], [0.705, 0.712, 22.71], [0.684, 8.726, 20.29], [7.586, 8.723, 20.092], [0.699, 4.527, 24.234], [5.95, 10.092, 22.421], [2.297, 2.19, 20.147], [6.155, 2.05, 20.119], [5.988, 7.659, 20.226], [0.616, 10.091, 18.745], [9.425, 2.198, 20.033], [4.165, 4.17, 16.989], [0.702, 7.338, 24.177], [4.203, 2.087, 24.183], [2.452, 4.841, 22.419], [3.243, 2.582, 16.149], [4.198, 10.37, 18.61], [9.454, 10.096, 22.417], [2.454, 2.114, 22.229], [9.455, 7.367, 22.222], [9.451, 3.375, 23.803], [0.702, 9.779, 24.234], [1.188, 10.143, 14.686], [7.699, 4.525, 24.23], [5.948, 2.113, 22.223], [7.703, 2.086, 24.174], [9.282, 7.666, 20.08], [2.47, 7.672, 20.11], [5.951, 7.364, 22.225], [11.036, 6.666, 16.935], [5.95, 3.376, 23.804], [9.451, 4.844, 22.415], [9.457, 2.116, 22.221], [0.701, 5.961, 22.708], [2.454, 7.363, 22.225], [7.702, 0.709, 22.708], [0.72, 0.83, 20.511], [4.202, 4.528, 24.236], [4.298, 8.887, 20.06], [7.701, 5.961, 22.708], [4.202, 0.71, 22.714], [0.822, 6.227, 20.498], [1.647, 1.521, 15.34], [2.376, 5.727, 15.522], [4.208, 6.289, 20.572], [4.152, 1.156, 20.523], [2.454, 10.09, 22.417], [9.453, 8.628, 23.805], [11.064, 3.364, 20.233], [4.201, 7.336, 24.18], [0.702, 2.086, 24.18], [5.949, 4.842, 22.414], [4.919, 8.921, 17.348], [7.702, 9.777, 24.234], [7.833, 3.377, 20.153], [5.627, 3.855, 19.344], [5.815, 6.657, 18.328], [0.841, 8.125, 14.867], [7.618, 4.83, 18.55], [5.871, 5.999, 13.719], [10.739, 10.089, 16.432], [0.749, 4.984, 18.646], [2.489, 1.106, 18.389], [11.074, 5.307, 14.35], [7.211, 7.717, 16.332], [5.87, 2.709, 12.79], [8.183, 3.83, 12.628], [6.693, 8.058, 12.86], [9.599, 8.815, 18.355], [2.817, 3.935, 19.44], [2.814, 6.036, 13.083], [9.44, 7.963, 16.33], [2.136, 4.97, 10.786], [2.484, 7.678, 16.455], [7.786, 0.948, 20.623], [2.672, 6.473, 18.449], [7.65, 4.781, 14.465], [10.288, 2.232, 16.469], [1.424, 3.496, 16.951], [5.788, 0.974, 18.513], [0.899, 3.807, 12.799], [9.813, 1.116, 18.356]]}, "run_times": ["melt and quench of 2 cells with the learned potential PET-MAD, 64 runs (168 atoms): 2,114 to 5,692 s each on 4 vCPUs (AMD EPYC, Intel Xeon).", "r²SCAN relaxation, 128 runs (168 atoms): 595 to 18,327 s each on 16 vCPUs (AMD EPYC, Intel Xeon).", "HSE06 single point, 4 runs (168 atoms): 548 to 1,435 s each on 16 vCPUs (AMD EPYC, Intel Xeon)."]}